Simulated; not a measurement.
{"formula": "CH3CsN2O", "space_group": "P2_12_12_1", "property": "Seebeck coefficient against doping and temperature", "of": {"carriers": "electrons"}, "method": {"name": "Boltzmann equation at a constant relaxation time, on r²SCAN's bands with spin–orbit coupling and without rVV10", "program": "The DFT code and BoltzTraP2 26.3.1", "known_error": "In our only tests with gaps over 1 eV in r²SCAN, on three oxides and TiCoSb, whose gaps reach 2.2 eV, it fell short of all 14 measured coefficients, typically by a third. Our checks add no k-points between the lines that a note describes, so a value can occasionally be off by several times what they show, above all where many bands cross near an edge, as in a supercell."}, "notes": ["Each mass is that of one parabolic band with as many electrons and the same conductivity or Seebeck coefficient.", "The values without an axis are for grains of all orientations side by side.", "While one sign of carrier conducts, the coefficient depends on how the relaxation time changes with energy, and not on its length. The second set of values has scattering in proportion to the density of states, which in doped crystals missed measurements by more, nearly always falling short, and sometimes had the wrong sign.", "The highest power factor is sought among the dopings of 10¹⁷ to 10²¹ per cm³ that give the coefficient the carriers' own sign, and leave the Fermi level within 0.5 eV of the gap.", "Doping only moves the Fermi level in the static crystal's bands, which is crude at 10²¹ per cm³. Phonon drag and polarons are left out, and whether the crystal can be so doped or so heated isn't calculated.", "The remaining notes are on the crystal's structure and ground state.", "The gap in r²SCAN+rVV10 is typically 20 to 30% too narrow, by our tests."], "structure": {"cell": {"a": 6.37, "b": 7.179, "c": 8.81}, "sites": [["Cs", "4a", 0.1526, 0.0761, 0.1279], ["C", "4a", 0.1911, 0.5842, 0.0489], ["O", "4a", 0.0406, 0.4682, 0.0627], ["N", "4a", 0.1762, 0.393, 0.6719], ["N", "4a", 0.2179, 0.6859, 0.9238], ["H", "4a", 0.0402, 0.3198, 0.6544], ["H", "4a", 0.1555, 0.229, 0.439], ["H", "4a", 0.181, 0.4929, 0.7549]], "relaxed_in": "r²SCAN+rVV10", "starting_structure": "a calculated one from the Materials Project"}, "values": {"net_doping_per_cm3": [1e+18, 1e+19, 1e+20, 1e+21], "seebeck_coefficient_microvolt_per_K": {"300 K": [-470, -275, -110, -36], "600 K": [-569, -372, -188, -71], "900 K": [-633, -435, -246, -99]}, "seebeck_coefficient_with_scattering_by_density_of_states_microvolt_per_K": {"300 K": [-416, -223, -65, -2], "600 K": [-504, -307, -124, -10], "900 K": [-558, -361, -170, -26]}, "seebeck_coefficient_by_axis_microvolt_per_K": {"a": {"300 K": [null, null, -103, -38], "600 K": [-559, -363, -179, -72], "900 K": [-624, -427, -238, -99]}, "b": {"300 K": [-465, -271, -104, -28], "600 K": [-559, -362, -177, -61], "900 K": [-620, -423, -233, -93]}, "c": {"300 K": [-475, -280, -116, -38], "600 K": [-578, -381, -197, -73], "900 K": [-642, -444, -254, -101]}}, "conductivity_over_relaxation_time_1e18_per_ohm_m_s": {"300 K": [0.033, 0.33, 3.0, 20], "600 K": [0.029, 0.29, 2.7, 19], "900 K": [0.025, 0.25, 2.4, 17]}, "conductivity_over_relaxation_time_by_axis_1e18_per_ohm_m_s": {"a": {"300 K": [null, null, 2.3, 13], "600 K": [0.022, 0.22, 2.0, 13], "900 K": [0.018, 0.18, 1.7, 12]}, "b": {"300 K": [0.024, 0.23, 2.1, 11], "600 K": [0.02, 0.19, 1.8, 10], "900 K": [0.016, 0.16, 1.5, 9.7]}, "c": {"300 K": [0.049, 0.49, 4.7, 36], "600 K": [0.045, 0.45, 4.4, 34], "900 K": [0.041, 0.41, 3.9, 31]}}, "fermi_level_above_the_conduction_band_bottom_eV": {"300 K": [-0.08, -0.01, 0.08, 0.31], "600 K": [-0.21, -0.09, 0.05, 0.3], "900 K": [-0.38, -0.2, 0.0, 0.27]}, "conductivity_mass_in_electron_masses": {"300 K": [0.85, 0.86, 0.93, 1.4], "600 K": [0.97, 0.98, 1.0, 1.5], "900 K": [1.1, 1.1, 1.2, 1.6]}, "seebeck_mass_in_electron_masses": {"300 K": [0.83, 0.83, 0.87, 1.2], "600 K": [0.9, 0.9, 0.93, 1.2], "900 K": [0.98, 0.98, 1.0, 1.2]}, "highest_power_factor_over_relaxation_time_1e10_W_per_m_K2_s": {"300 K": 3.7, "600 K": null, "900 K": 19}, "doping_at_that_power_factor_per_cm3": {"300 K": 7e+19, "600 K": null, "900 K": 5e+20}, "seebeck_coefficient_at_that_power_factor_microvolt_per_K": {"300 K": -135, "600 K": null, "900 K": -138}, "gap_of_these_bands_eV": 4.98}, "ground_state": {"method": "r²SCAN+rVV10", "program": "dft", "energy_above_hull_meV_per_atom": 4, "magnetic_order": "none"}, "notes_on_the_results": {"notes": ["The bands have a gap of 4.98 eV, against a gap of 4.98 eV without spin–orbit coupling. Without spin–orbit coupling the ground state has a narrower gap, of 4.85 eV, but these bands' own was kept.", "Within 0.3 eV of their bottom, the conduction bands have minima at Γ (one valley).", "The sums count the calculated bands' states within 1.2 eV of the band edges, with BoltzTraP2's limit on the Fermi function's argument (fd._FD_XMAX) set to 60. For the second set, our script finds the mean squared velocity at each energy in bins of 0.005 meV, on up to eight randomly shifted k-meshes.", "BoltzTraP2 interpolated the bands from 288 k-points that symmetry leaves distinct, and misses further points near the edges by about 1 meV. The crystal's lattice planes lie up to 8.8 Å apart, so each k-point near a band edge was put on a line of 12 across the zone, at right angles to those planes. As a check, the sums were repeated with lines of half as many, and with a Fourier series that is smoother from one line to the next, each time with other random shifts. That changes the given tables of Seebeck coefficients and conductivities by 5% or less, with a coefficient's size taken as at least 86 μV/K and at most 500. Any that it changes by over 5%, or doesn't give, is null, as is an axis's coefficient wherever its conductivity is. So is any mass or power factor that rests on one, or itself changes by over 10%, or whose best doping isn't settled."]}, "run_times": {"this_property": ["r²SCAN single point (32 atoms, 24 k-points): 16 s on 4 vCPUs (AMD EPYC).", "r²SCAN single point (32 atoms, 96 k-points): 13 s on 16 vCPUs (AMD EPYC).", "r²SCAN single point with band energies (32 atoms, 24 k-points, bands at 52 k-points): 16 s on 16 vCPUs (AMD EPYC).", "r²SCAN single point with band energies (32 atoms, 24 k-points, bands at 4 k-points): 18 s on 4 vCPUs (AMD EPYC).", "r²SCAN+SOC single point with band energies, 3 runs (32 atoms, 24 k-points): from 26 s (bands at 26 k-points) to 67 s (bands at 55 k-points) on 16 vCPUs (AMD EPYC), summing to 2.1 min.", "r²SCAN+SOC single point with band energies (32 atoms, 24 k-points, bands at 212 k-points): 17 min on 16 vCPUs (Intel Xeon).", "BoltzTraP2, band interpolation and Boltzmann transport, 3 runs (32 atoms, 36 bands): from 29 s to 36 s (both of those: 288 irreducible k-points) on 4 vCPUs (Intel Xeon), summing to 1.7 min.", "BoltzTraP2, band interpolation and search for valleys (32 atoms, 36 bands, 82 irreducible k-points): 3 s on 4 vCPUs (AMD EPYC).", "Together these used 5.4 vCPU-hours."]}}